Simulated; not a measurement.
{"formula": "YRhZn", "space_group": "P-62m", "property": "orbital make-up of the electronic states", "method": {"name": "r²SCAN, with Löwdin's projections of the states", "program": "our DFT code", "known_error": "In our tests on 61 crystals, our DFT code and VASP agreed within 0.05 eV on a centre and 1 point on a share nine times in ten, but another choice of orbitals often changes a share by 10 to 60% of itself, and typically moves a centre by 0.1 eV, or by 0.3 for an early metal's d and 0.7 for a metal's p."}, "notes": ["Our DFT code projects the states on free atoms' orbitals, made orthogonal by Löwdin's method, and our own script averages over energy, so counts and shares are approximate.", "A shell's centre is the mean energy of the middle 80% of its filled states, over all its element's atoms, and its marks are the means around their 10% and 90% points. Its count includes its share of the bonds, so a formally empty shell has one too.", "In our tests against measurement (in arXiv:1505.05245 and arXiv:2007.11150), r²SCAN put the d states of Zn and Cd 1.6 to 3.2 eV too high.", "Energies are from the Fermi level, and states are counted down to −12 eV, or −17 for Y 4d and Zn 3d. A shell may have gaps between its marks, so its centre is a mean and needn't be a level. Weight in a distant band can pull a mark far out, and the centre too.", "Densities of states are of both spins, and are converged to about 5%, except beside narrow peaks and in dips. Those at the Fermi level are averaged over about 0.1 eV, so beside a steep edge they take in its tail.", "The rest of the states lies in shells that aren't named, such as most elements' outer s, or in no orbital, as between the atoms. Most metals' empty p shells aren't projected on, so their neighbours' counts and shares take in part of that weight.", "The d shell of Y is wide enough to take in part of the neighbours' states, so its weight in the filled states and at the Fermi level can be too high."], "caution": "The crystal's structure or ground state is in some doubt; see the notes after the results.", "values": {"filled_shells": {"Y 4d": {"electrons_per_atom": 2.2, "centre_eV": -2.54, "lower_mark_eV": -5.1, "upper_mark_eV": -0.5}, "Rh 4d": {"electrons_per_atom": 8.6, "centre_eV": -2.4, "lower_mark_eV": -3.7, "upper_mark_eV": -1.4}, "Zn 3d": {"electrons_per_atom": 10.0, "centre_eV": -7.26, "lower_mark_eV": -7.4, "upper_mark_eV": -7.1}}, "states_at_the_fermi_level_per_eV_per_atom": 0.46, "mean_states_per_eV_per_atom_in_ranges_from_the_fermi_level": {"−1.5 to 0 eV": 0.44, "−0.3 to 0 eV": 0.36, "0 to 0.3 eV": 0.62, "0 to 1.5 eV": 0.65}, "shares_at_the_fermi_level_percent": {"Y 4d": 43, "Rh 4d": 22, "Zn 3d": 1, "the rest": 35}, "states_at_the_fermi_level_per_eV_per_atom_of_its_element": {"Y 4d": 0.58, "Rh 4d": 0.3, "Zn 3d": 0.008}}, "structure": {"cell": {"a": 7.076, "c": 3.888}, "sites": [["Y", "3f", 0.4079, 0, 0], ["Rh", "1a", 0, 0, 0], ["Rh", "2d", "1/3", "2/3", 0.5], ["Zn", "3g", 0.7554, 0, 0.5]], "relaxed_in": "r²SCAN", "starting_structure": "a calculated one from the Open Quantum Materials Database"}, "ground_state": {"method": "r²SCAN", "program": "our DFT code", "energy_above_hull_meV_per_atom": 16, "magnetic_order": "none"}, "notes_on_the_results": {"notes": ["Within 1.5 eV of the Fermi level the density of states, per eV and atom and averaged over about 0.1 eV, is highest (0.80) at +1.25 eV. Within 1.5 eV of the Fermi level it is lowest (0.29) at −0.30 eV.", "The remaining notes are on the crystal's structure and ground state.", "The crystal lies 16 meV per atom above another structure of this formula, one from the Materials Project in space group Pnma."]}, "run_times": {"this_property": ["Our DFT code, r²SCAN single point with density of states (9 atoms, 324 k-points, 2,057-point k-mesh for the density of states): 32 s on 16 vCPUs (Intel Xeon)."]}}